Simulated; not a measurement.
{"material": "amorphous SiO₂/largely crystalline HfO₂ with an oxide layer of 50% Dy and 50% Sr", "family": "dipole layers between amorphous silica and largely crystalline hafnia", "design": {"dopant": "Dy", "codopant": "Sr", "share": 50}, "added_cations_1e14_per_cm2": {"Dy": 3.63, "Sr": 3.63}, "method": "Learned potentials made this structure. NEP89 quenched the two films, and PET-MAD relaxed them, and then, with every mass set to 25 u, melted the middle of the stack at 5000 K, held it at 3200 K for 4.5 ps, cooled it to 1400 K in 9 ps and then to 100 K, and relaxed it. r²SCAN in our DFT code at 500 eV (PAW, Γ point, dipole correction) then relaxed it for up to 12 steps, towards 0.12 eV/Å. Atoms tagged 0 stayed where the potentials put them, and those tagged 2 moved as one body. The undoped stacks' and crystalline oxides' values were calculated beforehand in our DFT code, with the same PAW files. A threshold shift is the vacuum step of a blank, which is the same stack with a layer of HfO₂, less this stack's. The learned potential is poor for open 4f shells, so it melted Y in place of Dy, and only the DFT relaxation tells the two apart. There Dy is trivalent, with its 4f electrons held in the core, so their levels are left out of the gap.", "check_against_measurements": "This method missed its check: for six elements, differences between mean shifts were 0.32 V off, where 0.25 was allowed and predicting no change gives 0.44. That supports a large change's direction, and not its size. The other quantities are unchecked. Measured with Dy alone, in other stacks: about −0.25 V from a 1 nm cap, of which an unknown share reached the interface (Van Elshocht et al., Journal of Vacuum Science and Technology B 27, 209, 2009). Measured with Sr alone, in other stacks: the most negative of five caps of unknown dose (Kirsch et al., Applied Physics Letters, 2008), whose shifts were 0.25 to 0.6 V in size (Sivasubramani et al., VLSI Symposium 2007).", "limits": "There is no silicon channel, gate metal or fixed charge, and the layer was put at the interface by hand. The potentials have no explicit long-range electrostatics. PET-MAD's energies favour large dipoles more than r²SCAN's do, so it probably exaggerates differences between layers. The slab's free faces can set its gap. The melt's height is fixed by an assumed volume for each oxide, which the added thickness mostly repeats.", "note": "This is one small glass. Its step scatters from glass to glass by 0.6 to 1.2 V, depending on the layer, so only the mean of many is a prediction. A state's shares are as our DFT code divides it among the atoms, and another division would give other shares.", "caution": "Some of these results are doubtful; see the notes after them.", "zero_of_the_shifts": "The blank only adds HfO₂ to HfO₂, which should shift nothing, yet its vacuum step lies 0.26 ± 0.05 V from that of the stack with no layer, for an unknown cause. So the zero of these shifts is unsure by about that much, and those from the blank were mostly more negative than the measured ones.", "threshold_shift_of_all_cells_V": {"mean": -0.905, "standard_error": 0.085, "cells": 127, "mean_from_the_stack_with_no_layer": -0.65}, "r2SCAN": {"vacuum_step_hafnia_less_silica_eV": -1.171, "slab_gap_eV": 4.387, "highest_filled_state_shares": {"O": 0.95, "Si": 0.0, "Hf": 0.03, "Sr": 0.01, "Dy": 0.0}, "lowest_empty_state_shares": {"O": 0.43, "Si": 0.0, "Hf": 0.54, "Sr": 0.02, "Dy": 0.01}, "threshold_shift_V": -0.422, "largest_force_left_eV_per_angstrom": 0.107, "dopants": {"Dy": {"effective_coordination_number": 5.18, "oxygen_bond_angstrom": 2.256, "share_of_its_oxygens_on_Si": 0.48, "share_of_its_oxygens_on_Hf": 0.52}, "Sr": {"effective_coordination_number": 5.48, "oxygen_bond_angstrom": 2.545, "share_of_its_oxygens_on_Si": 0.36, "share_of_its_oxygens_on_Hf": 0.64}}, "Si_O_Si_bridges": 43, "oxygens_on_one_Si": 10, "O_O_bonds": 0}, "structure_from_the_learned_potentials": {"cell_angstrom": [10.5, 10.5, 29.0], "elements": "O O O Si O O Si O O Si Si Si O O Si Si O Si O Si O Si Si Si O O Si O Si O O O Si Si O O Si O O Si O O Si O O O O O O O O O O Si O Si Si O O Si O O O O O O O O Si O O O O O O O Hf Hf Hf Hf Hf Hf O Hf O Hf O O O O Hf O Hf O O O Hf O O Hf O O O O O O Hf Hf O O O O Hf Hf O O O O O O O O O O Hf O O O O O Hf Hf Hf Hf O Hf O Hf O O O O O Hf Sr Sr Dy O O Sr O O O Dy O O O Dy O Dy O Sr", "tags": "100100001000001110111101111100100010100001000010111100110001100001110101211222212111111212221122221122111111212121212111212221212211222212121221111111111111111111", "positions_angstrom": [[0.231, 0.354, 12.075], [1.394, 6.51, 7.372], [8.62, 4.161, 5.115], [0.791, 7.465, 11.1], [8.257, 10.079, 8.654], [5.277, 7.773, 5.586], [3.845, 8.242, 6.154], [9.301, 0.424, 6.553], [4.179, 6.433, 10.021], [4.896, 7.31, 8.865], [1.675, 0.043, 8.74], [8.517, 4.153, 8.243], [9.757, 8.275, 7.286], [2.667, 0.768, 7.703], [7.164, 9.307, 9.855], [7.254, 3.504, 10.492], [5.887, 4.056, 11.216], [6.628, 7.547, 6.44], [2.763, 0.292, 12.812], [1.668, 10.347, 11.684], [4.166, 2.302, 9.961], [10.097, 3.432, 15.118], [4.367, 3.67, 6.157], [4.117, 0.949, 13.371], [6.904, 10.415, 11.04], [10.033, 7.428, 12.134], [6.859, 10.284, 12.675], [1.691, 8.728, 11.497], [2.022, 5.938, 5.989], [6.277, 7.185, 8.007], [8.016, 8.081, 10.571], [3.202, 4.806, 6.023], [3.911, 0.792, 6.693], [8.727, 9.536, 7.204], [6.605, 2.513, 9.347], [3.847, 7.892, 7.758], [8.367, 7.671, 12.116], [3.892, 2.138, 5.734], [4.679, 3.568, 7.747], [0.535, 7.675, 8.092], [0.061, 2.708, 6.283], [8.274, 2.849, 11.47], [7.195, 4.681, 5.785], [7.486, 8.92, 6.372], [1.434, 8.998, 8.336], [0.747, 5.16, 5.273], [8.957, 2.281, 15.153], [3.81, 9.864, 5.912], [0.225, 7.202, 9.616], [5.626, 8.694, 9.628], [9.572, 4.957, 15.412], [4.611, 2.239, 12.548], [7.202, 4.192, 7.323], [10.064, 4.243, 5.934], [0.737, 2.836, 16.114], [3.463, 5.9, 11.432], [5.148, 2.332, 8.675], [7.341, 6.294, 5.724], [0.371, 0.977, 8.539], [4.503, 3.202, 11.262], [2.211, 0.301, 10.226], [2.702, 7.331, 5.4], [9.688, 4.899, 7.386], [8.979, 2.593, 8.359], [5.714, 4.137, 5.307], [1.846, 6.269, 11.498], [3.329, 4.288, 11.395], [8.066, 4.699, 9.684], [9.943, 1.676, 7.408], [4.162, 6.312, 12.825], [5.21, 1.019, 7.688], [4.073, 1.422, 14.917], [9.973, 0.761, 23.885], [4.77, 9.331, 18.131], [0.059, 7.704, 15.528], [1.224, 3.154, 21.869], [2.976, 4.571, 22.351], [1.224, 1.908, 23.457], [8.229, 7.153, 23.46], [4.543, 6.263, 14.82], [6.476, 4.572, 22.35], [8.281, 3.269, 19.727], [6.774, 1.912, 19.529], [8.323, 8.382, 19.685], [6.265, 0.56, 16.546], [2.932, 0.031, 18.433], [6.407, 4.401, 20.17], [8.235, 8.402, 21.878], [0.209, 3.5, 13.609], [1.225, 5.682, 22.07], [9.976, 9.817, 22.363], [1.227, 8.403, 21.877], [1.042, 3.091, 19.689], [9.903, 7.144, 19.522], [9.98, 8.45, 23.84], [2.975, 8.451, 23.833], [8.225, 1.906, 23.455], [2.973, 3.204, 23.826], [6.181, 5.292, 15.817], [6.512, 5.672, 17.971], [9.974, 3.202, 23.831], [4.724, 0.433, 22.067], [7.93, 4.192, 18.02], [5.272, 10.22, 13.287], [7.899, 6.906, 17.36], [3.009, 6.967, 20.119], [4.844, 8.029, 19.749], [3.067, 5.571, 18.68], [4.727, 5.686, 22.062], [1.554, 4.295, 18.162], [6.473, 3.203, 23.821], [3.045, 4.085, 20.229], [2.973, 9.82, 22.36], [6.353, 0.229, 18.49], [2.98, 6.009, 23.879], [8.147, 9.803, 18.289], [8.227, 0.429, 22.071], [10.005, 4.396, 20.225], [1.872, 1.701, 18.446], [4.454, 1.326, 18.818], [2.975, 0.763, 23.882], [1.705, 6.94, 17.914], [1.223, 0.431, 22.072], [4.722, 3.159, 21.867], [6.474, 9.82, 22.359], [6.371, 9.537, 20.247], [6.477, 6.009, 23.878], [3.196, 4.831, 15.386], [8.231, 3.154, 21.869], [8.228, 5.682, 22.067], [1.654, 8.283, 16.442], [4.922, 3.044, 19.744], [4.723, 1.909, 23.451], [4.728, 7.155, 23.457], [9.976, 6.007, 23.883], [9.976, 4.569, 22.355], [3.184, 7.662, 15.315], [1.227, 7.154, 23.462], [4.505, 4.045, 18.043], [6.478, 8.451, 23.831], [2.932, 9.555, 20.186], [4.726, 8.408, 21.875], [6.472, 0.762, 23.88], [1.081, 8.181, 19.788], [0.961, 5.853, 13.934], [6.59, 2.551, 15.199], [9.431, 1.841, 12.833], [7.442, 1.04, 13.432], [5.893, 7.807, 15.098], [10.02, 5.622, 17.695], [7.851, 6.436, 12.969], [1.085, 9.423, 18.16], [2.764, 10.083, 16.449], [7.881, 6.781, 15.148], [7.813, 8.974, 13.012], [6.636, 7.064, 19.652], [10.018, 9.514, 20.33], [2.814, 3.013, 16.442], [9.815, 2.083, 19.22], [4.842, 9.602, 15.696], [4.663, 6.661, 18.094], [10.009, 0.755, 17.306]]}, "structure_after_r2SCAN": {"cell_angstrom": [10.5, 10.5, 29.0], "elements": "O O O Si O O Si O O Si Si Si O O Si Si O Si O Si O Si Si Si O O Si O Si O O O Si Si O O Si O O Si O O Si O O O O O O O O O O Si O Si Si O O Si O O O O O O O O Si O O O O O O O Hf Hf Hf Hf Hf Hf O Hf O Hf O O O O Hf O Hf O O O Hf O O Hf O O O O O O Hf Hf O O O O Hf Hf O O O O O O O O O O Hf O O O O O Hf Hf Hf Hf O Hf O Hf O O O O O Hf Sr Sr Dy O O Sr O O O Dy O O O Dy O Dy O Sr", "tags": "100100001000001110111101111100100010100001000010111100110001100001110101211222212111111212221122221122111111212121212111212221212211222212121221111111111111111111", "positions_angstrom": [[0.167, 0.12, 11.975], [1.394, 6.51, 7.372], [8.62, 4.161, 5.115], [0.803, 7.417, 11.081], [8.257, 10.079, 8.654], [5.277, 7.773, 5.586], [3.845, 8.242, 6.154], [9.301, 0.424, 6.553], [4.176, 6.379, 9.978], [4.896, 7.31, 8.865], [1.675, 0.043, 8.74], [8.517, 4.153, 8.243], [9.757, 8.275, 7.286], [2.667, 0.768, 7.703], [7.169, 9.277, 9.811], [7.205, 3.538, 10.502], [5.798, 4.043, 11.19], [6.628, 7.547, 6.44], [2.694, 0.228, 12.811], [1.658, 10.241, 11.647], [4.138, 2.245, 9.922], [10.128, 3.058, 14.933], [4.367, 3.67, 6.157], [4.1, 0.827, 13.305], [6.919, 10.393, 10.982], [10.039, 7.431, 12.091], [6.784, 10.168, 12.595], [1.786, 8.632, 11.437], [2.022, 5.938, 5.989], [6.277, 7.185, 8.007], [8.02, 8.036, 10.486], [3.202, 4.806, 6.023], [3.911, 0.792, 6.693], [8.727, 9.536, 7.204], [6.598, 2.522, 9.355], [3.847, 7.892, 7.758], [8.37, 7.606, 12.029], [3.892, 2.138, 5.734], [4.679, 3.568, 7.747], [0.535, 7.675, 8.092], [0.061, 2.708, 6.283], [8.198, 2.915, 11.526], [7.195, 4.681, 5.785], [7.486, 8.92, 6.372], [1.434, 8.998, 8.336], [0.747, 5.16, 5.273], [9.041, 1.863, 15.003], [3.81, 9.864, 5.912], [0.224, 7.172, 9.598], [5.611, 8.68, 9.634], [9.529, 4.567, 15.172], [4.56, 2.131, 12.483], [7.202, 4.192, 7.323], [10.064, 4.243, 5.934], [0.782, 2.573, 15.948], [3.449, 5.807, 11.359], [5.148, 2.332, 8.675], [7.341, 6.294, 5.724], [0.371, 0.977, 8.539], [4.447, 3.132, 11.232], [2.213, 0.284, 10.226], [2.702, 7.331, 5.4], [9.688, 4.899, 7.386], [8.979, 2.593, 8.359], [5.714, 4.137, 5.307], [1.834, 6.187, 11.444], [3.245, 4.196, 11.34], [8.044, 4.702, 9.678], [9.943, 1.676, 7.408], [4.171, 6.146, 12.754], [5.21, 1.019, 7.688], [4.125, 1.273, 14.85], [10.081, 0.267, 23.616], [4.832, 8.886, 17.842], [0.163, 7.252, 15.316], [1.332, 2.66, 21.6], [3.084, 4.077, 22.081], [1.332, 1.414, 23.188], [8.338, 6.659, 23.191], [4.649, 5.942, 14.719], [6.584, 4.078, 22.081], [8.41, 2.806, 19.449], [6.9, 1.482, 19.191], [8.428, 7.89, 19.376], [6.315, 0.169, 16.336], [3.022, -0.395, 18.182], [6.529, 3.948, 19.882], [8.343, 7.908, 21.609], [0.228, 3.112, 13.422], [1.333, 5.188, 21.801], [10.084, 9.323, 22.094], [1.335, 7.909, 21.608], [1.158, 2.651, 19.436], [10.027, 6.663, 19.283], [10.088, 7.956, 23.57], [3.083, 7.957, 23.564], [8.333, 1.412, 23.186], [3.081, 2.71, 23.556], [6.311, 4.941, 15.658], [6.654, 5.249, 17.838], [10.082, 2.708, 23.561], [4.832, -0.061, 21.797], [8.049, 3.736, 17.734], [5.189, 10.038, 13.146], [8.042, 6.523, 17.27], [3.13, 6.487, 19.881], [4.919, 7.593, 19.489], [3.18, 5.142, 18.423], [4.835, 5.192, 21.793], [1.65, 3.897, 17.96], [6.581, 2.709, 23.552], [3.167, 3.631, 19.968], [3.081, 9.326, 22.09], [6.45, -0.234, 18.254], [3.088, 5.515, 23.609], [8.248, 9.361, 18.02], [8.335, -0.065, 21.802], [10.11, 3.933, 19.959], [2.019, 1.308, 18.171], [4.556, 0.809, 18.743], [3.083, 0.269, 23.612], [1.827, 6.542, 17.678], [1.331, -0.063, 21.803], [4.83, 2.665, 21.598], [6.583, 9.326, 22.09], [6.472, 9.068, 19.975], [6.585, 5.515, 23.608], [3.258, 4.548, 15.286], [8.339, 2.66, 21.6], [8.336, 5.188, 21.797], [1.73, 7.905, 16.223], [5.028, 2.582, 19.484], [4.832, 1.415, 23.182], [4.836, 6.661, 23.188], [10.084, 5.513, 23.614], [10.085, 4.075, 22.086], [3.342, 7.36, 15.205], [1.335, 6.66, 23.192], [4.59, 3.542, 17.772], [6.586, 7.957, 23.561], [3.027, 9.072, 19.914], [4.834, 7.914, 21.605], [6.581, 0.268, 23.61], [1.179, 7.731, 19.533], [1.05, 5.411, 13.74], [6.681, 2.334, 15.295], [9.303, 1.59, 12.663], [7.294, 0.945, 13.361], [6.012, 7.457, 14.973], [10.158, 5.176, 17.446], [7.874, 6.315, 12.803], [1.169, 9.015, 17.924], [2.801, 9.752, 16.188], [7.981, 6.384, 15.004], [7.76, 8.885, 12.921], [6.706, 6.605, 19.476], [10.11, 9.034, 20.054], [2.886, 2.647, 16.265], [9.943, 1.636, 18.933], [4.892, 9.238, 15.469], [4.795, 6.202, 17.845], [10.085, 0.333, 17.003]]}, "notes_on_the_results": {"known_limit": "Where our DFT code holds a lanthanide's 4f shell in the core, it uses pslibrary's PAW files with an added f projector. That projector was set by agreement with VASP, so a repeat in VASP isn't wholly independent. "}, "run_times": ["melt and quench of 2 cells with the learned potential PET-MAD, 64 runs (162 atoms): 2,756 to 5,917 s each on 4 vCPUs (AMD EPYC, Intel Xeon).", "r²SCAN relaxation in our DFT code, 128 runs (162 atoms): 117 to 657 s each on 16 vCPUs (AMD EPYC, Intel Xeon).", "HSE06 single point in our DFT code, 3 runs (162 atoms): 577 to 1,061 s each on 16 vCPUs (AMD EPYC, Intel Xeon)."]}